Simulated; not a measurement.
{"formula": "Bi2Ti2O7", "space_group": "C2/m", "property": "point defect", "of": {"defect": "interstitial H"}, "method": {"name": "r²SCAN supercell at one k-point, searched from several starting structures in PBEsol, corrected for its size, and set against HSE06's band edges", "program": "VASP 6.6.1, with our DFT code for the band edges and the permittivity, and pydefect 0.10.1 for the correction", "known_error": "Hydrogen's levels were 0.07 eV from measured ones on average in eight semiconductors, though in wide gaps it came out deep where a shallow state is also seen; formation energies were 0.5 eV off for Schottky and Frenkel pairs, nearly all in halides, and a like calculation of neutral oxygen vacancies was 0.8 eV off."}, "notes": ["Charges from +1 to −1 were calculated, in a supercell of 66 atoms whose images lie 9.7 Å apart. There, at one mean-value k-point, away from Γ, VASP relaxed eleven defect structures with PBEsol, and then, with r²SCAN, the best at each charge that the defect held. A relaxation stops, often at its first step in the second functional, once it is predicted to gain under 4 meV more in the first or 8 meV in the second, and that gain is counted. One that runs out of steps may have up to 50 meV left. The size correction (after Kumagai and Oba) uses a static permittivity of 14 to 42 by axis.", "Only its likeliest places were calculated, so a lower one may have been missed. Only the nearest neighbours are listed, so longer bonds may be left out. In such a compound of Bi and Ti, HSE06's gap may be too wide as well as too narrow, and the levels' depths err with it. The edges' error also passes into the formation energies of charged states, and of those with a shallow or localised carrier.", "The remaining notes are on the crystal's structure and ground state.", "With spin–orbit coupling a gap in r²SCAN is usually too narrow, so it needn't be nearer the real one than the gap without."], "caution": "Some of these results are doubtful; see the notes after them.", "structure": {"cell": {"a": 7.598, "b": 8.203, "c": 5.18, "beta": 96.2}, "sites": [["Bi", "4g", 0, 0.2845, 0], ["Ti", "4i", 0.2391, 0, 0.4594], ["O", "2c", 0, 0, 0.5], ["O", "4i", 0.3922, 0, 0.7719], ["O", "8j", 0.2254, 0.3279, 0.7408]], "relaxed_in": "r²SCAN", "starting_structure": "a calculated one from the Alexandria database"}, "values": {"host_band_gap_eV": 3.86, "stable_charges": [1, -1], "transition_levels": [{"charges": "+1/-1", "above_valence_band_eV": 2.89, "below_conduction_band_eV": 0.97}], "formation_energy_with_fermi_level_at_valence_band_top_eV": {"+1": -1.73, "-1": 4.06}, "formation_energy_with_fermi_level_in_mid_gap_eV": 0.2, "growth_for_these_energies": {"favours_the_defect": "most", "chemical_potentials_from_elements_at_0_K_eV": {"H": -0.71}, "in_equilibrium_with": ["H₂ gas at 1000 K and 1 bar"]}}, "ground_state": {"method": "r²SCAN", "program": "our DFT code", "energy_above_hull_meV_per_atom": 47, "magnetic_order": "none"}, "notes_on_the_results": {"notes": ["Aligned by the mean electrostatic potential, HSE06's valence-band top lies 0.40 eV below r²SCAN's, and its conduction-band bottom 0.36 eV above r²SCAN's, whose gap is 3.10 eV with the supercell's settings. These values leave out spin–orbit coupling, which narrows the ground state's gap by 0.32 eV. Unless it is said below, a deep level stays put while those edges move, so its depth changes by that edge's shift.", "The level (+1/−1) takes more than one electron at once (negative U), and there the charge 0 lies 0.19 eV higher with its electron self-trapped (and its self-interaction taken out).", "At a charge of +1, it has 1 O at 1.02 Å. At a charge of −1, it has 2 Ti at 2.10 to 2.14 Å and 1 O at 2.32 Å, and one O atom has moved 1.0 Å away from it.", "The following capture's numbers are only for information, and aren't settled, since one of its two states is never stable. At a charge of 0 the defect can capture a hole from the valence-band top, which frees 3.08 eV. The atoms then move, by 2.1 amu^½ Å in mass-weighted distance, and give 0.84 eV to phonons, so the emission peaks at 2.24 eV. Of that relaxation, 0.30 eV is the correction for the cell's size, mostly for the ions' polarisation beyond it. The motion and its forces are only those within the cell. By the forces that set off that motion, the phonons' mean energy is 82 meV, and so the Huang–Rhys factor is 10. That makes the band 0.62 eV wide at half its height in the cold, and 0.65 eV at 300 K. The two states' parabolas cross 1.5 eV up, which is the classical barrier to capture without light. Any error in HSE06's gap passes into these energies. This capture is at the level (+1/0), 3.08 eV above the valence-band top and 0.77 eV below the conduction-band bottom. That isn't among the levels above, since the state at a charge of 0 misses being stable by 0.19 eV where it comes nearest. In that state the electron traps itself. 83% of its orbital is on one Ti. The Ti's 5 bonds to O, of 1.77 to 2.19 Å, lengthen by between 0.03 and 0.15 Å.", "With the Fermi level at the valence-band top, the formation energy is 1.36 eV at a charge of 0. By these runs that charge is never stable.", "H₂ is taken as no richer than at 1000 K and 1 bar, and all else is at 0 K. Steam and hydrogen's other gaseous compounds are counted only as solids at 0 K, so in a crystal that hydrogen reduces easily the true formation energy is higher. With the Fermi level less than 1.73 eV above the valence-band top its energy is below zero, so it would form until it had pushed the Fermi level back.", "The remaining notes are on the crystal's structure and ground state.", "Another structure of this formula, one from the Materials Project in space group Pna2_1, lies 29 meV per atom below the crystal.", "Without spin–orbit coupling, a wide gap in r²SCAN of an oxide of Bi is typically within about 10% of the measured edge of absorption."]}, "run_times": {"this_property": ["Our DFT code, r²SCAN single point (11 atoms, 54 k-points): 7 s on 4 vCPUs (AMD EPYC).", "Our DFT code, HSE06 single point with band energies (11 atoms, 36 k-points, bands at 4 k-points): 45 s on 16 vCPUs (AMD EPYC).", "Our DFT code, r²SCAN single point with band energies (11 atoms, 128 k-points, bands at 4 k-points): 8 s on 4 vCPUs (AMD EPYC).", "Our DFT code, r²SCAN DFPT Γ-point phonons, permittivity and Born charges with their ground state (11 atoms, 54 k-points, further k-points of its own for the field's response): 20 s on 16 vCPUs (AMD EPYC).", "pydefect, finite-size charge corrections, 17 runs: 2 to 6 s each on 4 vCPUs (AMD EPYC), summing to 50 s.", "Its runs, timed or not, include those on the perfect crystal, and any on an element, but not those behind its hull of competing phases."]}}